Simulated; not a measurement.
{"material": "P6₃/mmc ZrNi₃(0001) on P6₃/mmc Pt₂B(0001)", "family": "joints between two conductors", "design": {"substrate": "Pt2B", "film": "ZrNi3", "fit": 1}, "method": "One abrupt interface between two stoichiometric slabs in vacuum, at 0 K, with the film strained to the substrate. Each crystal was relaxed beforehand in r²SCAN+rVV10 in VASP. The learned potential PET-MAD ranked its faces and endings, and with D3 chose the arrangement, and but for a ferromagnet set the film's thinning and inner displacements and each slab's far face, which DFT holds as they are. r²SCAN+rVV10 in our DFT code (PAW, 480 eV, dipole correction) relaxed up to 6 Å on each side of the interface, and the same atoms of each slab alone, for up to three pairs of endings. The values are those of the pair with the highest work of separation less what its two cuts cost in the potential.", "check_against_measurements": {"summary": "The works were compared with published values for 30 pairs. The 6 pairs of solid elements, whose values rest on estimated surface energies, were 0.27 J/m² off (root mean square), but the 24 of a metal on a carbide, nitride or boride, mostly measured as liquid drops and then raised by 28% (the median by which the solid metals' calculated surface energies exceed their liquids' measured surface tensions), were 1.3 J/m² too high on average, and their differences hardly beat predicting none (1.15 against 1.26 J/m²). The work functions of 41 faces, nearly all of elements, were 0.31 eV off, and 0.11 eV too low on average. Works between other compounds, and the distance, are unchecked. About a fifth of the library was added after this comparison: most of its magnets, ordered alloys and semimetals, every crystal of over 24 atoms, and those with Pr, Nd or a noble gas.", "properties": {"work of separation": {"bar": "missed, with an error in a change of 1.18 J/m², against a bar of 0.45 and 1.44 for predicting no change", "least_change_taken_as_resolved": "1.45 J/m²"}, "contact potential": {"bar": "missed, with an error in a change of 0.41 eV, against a bar of 0.30 and 0.82 for predicting no change", "least_change_taken_as_resolved": "0.45 eV"}}}, "warnings": ["Nothing tests whether the two crystals would react, or whether this interface could be grown. Other faces, endings or oxygen contents can give very different values."], "substrate": {"formula": "Pt2B", "space_group": "P6_3/mmc", "lattice_lengths_A": [2.923, 2.923, 10.326], "face": "(0001)", "cells_in_the_ending": 1, "outer_planes_before_relaxing": "Pt, B at 1.4 Å, Pt at 2.8 Å", "bare_work_function_eV": 5.43}, "film": {"formula": "ZrNi3", "space_group": "P6_3/mmc", "lattice_lengths_A": [5.248, 5.248, 4.263], "face": "(0001)", "cells_in_the_ending": 1, "outer_planes_before_relaxing": "ZrNi₃, ZrNi₃ at 2.1 Å", "bare_work_function_eV": 4.67}, "fit": "1 cell of ZrNi₃(0001) on 3 of Pt₂B(0001), with [2-1-10] along [1-100], in 22.2 Å² and 51 atoms; the film is strained by −3.5% and −3.5% in the plane and +3.1% along its normal", "values": {"work_of_separation_J_per_m2": 4.34, "shortest_distance_across_A": 2.47, "contact_potential_eV": -0.75}, "standard_errors": {}, "definitions": {"work_of_separation_J_per_m2": "The energy to part the interface into two relaxed slabs, with the film still strained.", "shortest_distance_across_A": "The shortest distance between an atom of the substrate and one of the film.", "contact_potential_eV": "The film's work function less the substrate's, on the bare faces that join."}, "search": ["the learned potential PET-MAD, with D3's dispersion, relaxed 32 placings, and has a work of separation of 4.19 J/m² for this one", "Pt₂B ends, before relaxing and in one cell of its face, in Pt, B at 1.4 Å, Pt at 2.8 Å", "ZrNi₃ ends, before relaxing and in one cell of its face, in ZrNi₃, ZrNi₃ at 2.1 Å"], "other_endings": [], "bonding": "shortest distance across 2.47 Å (Ni–Pt, the film's atom first); contacts within 1.17 times their covalent radii and 0.7 Å of both atoms' shortest: Ni–Pt 22.5 per nm² at 2.47–2.82 Å, Zr–Pt 9.0 per nm² at 2.83–2.84 Å", "structure": {"cell_A": [[0.0, 5.063, 0.0], [-4.385, -2.532, 0.0], [0.0, 0.0, 40.32]], "symbols": "Pt B Pt Pt B Pt Pt B Pt Pt B Pt Pt B Pt Pt B Pt Pt B Pt Pt B Pt Pt B Pt Zr Ni Ni Ni Zr Ni Ni Ni Zr Ni Ni Ni Zr Ni Ni Ni Zr Ni Ni Ni Zr Ni Ni Ni", "substrate_atoms": 27, "positions_from_the_learned_potential_A": [[-2.92, 1.68, 6.93], [-1.46, 0.84, 8.28], [-2.92, 1.69, 9.73], [-1.46, 0.84, 12.1], [-2.92, 1.69, 13.49], [-1.46, 0.84, 14.88], [-2.91, 1.71, 17.24], [-1.49, 0.84, 18.6], [-2.92, 1.7, 20.02], [-4.38, -0.85, 6.93], [-2.92, 3.37, 8.28], [-4.38, -0.84, 9.73], [-2.92, -1.69, 12.1], [-4.38, -0.84, 13.49], [-2.92, -1.69, 14.88], [-4.38, -0.85, 17.23], [-2.91, -1.66, 18.63], [-0.03, 1.71, 19.99], [-1.46, 4.21, 6.93], [-4.38, 0.84, 8.28], [-1.46, -0.84, 9.73], [-4.38, 0.84, 12.1], [-1.46, 4.22, 13.49], [-4.38, 0.84, 14.88], [-1.45, 4.21, 17.25], [-4.34, 0.84, 18.59], [-1.41, 4.24, 20.02], [-0.03, 4.05, 33.39], [-0.05, 1.52, 33.22], [-2.22, 0.26, 33.22], [-2.22, 2.77, 33.22], [-2.96, -1.01, 31.09], [-2.91, 1.52, 31.13], [-0.79, 2.74, 31.13], [-0.79, 0.3, 31.12], [-0.04, 4.05, 28.94], [-0.12, 1.52, 28.92], [-2.19, 0.32, 28.92], [-2.19, 2.71, 28.92], [-2.96, -1.02, 26.74], [-2.88, 1.52, 26.75], [-0.8, 2.72, 26.74], [-0.8, 0.31, 26.74], [-0.03, 4.05, 24.56], [-0.11, 1.52, 24.52], [-2.18, 0.31, 24.56], [-2.17, 2.72, 24.56], [-2.94, -1.03, 22.38], [-2.87, 1.5, 22.5], [-0.77, 2.77, 22.3], [-0.76, 0.28, 22.31]], "relaxed_positions_A": [[-2.92, 1.68, 6.93], [-1.46, 0.84, 8.28], [-2.92, 1.69, 9.73], [-1.46, 0.84, 12.1], [-2.92, 1.69, 13.49], [-1.46, 0.84, 14.88], [-2.93, 1.72, 17.25], [-1.5, 0.85, 18.59], [-2.93, 1.72, 20.01], [-4.38, -0.85, 6.93], [-2.92, 3.37, 8.28], [-4.38, -0.84, 9.73], [-2.92, -1.69, 12.1], [-4.38, -0.84, 13.49], [-2.92, -1.69, 14.88], [-4.39, -0.84, 17.26], [-2.92, -1.66, 18.63], [-0.05, 1.73, 20.01], [-1.46, 4.21, 6.93], [-4.38, 0.84, 8.28], [-1.46, -0.84, 9.73], [-4.38, 0.84, 12.1], [-1.46, 4.22, 13.49], [-4.38, 0.84, 14.88], [-1.46, 4.22, 17.28], [-4.36, 0.85, 18.59], [-1.41, 4.27, 20.04], [-0.03, 4.04, 33.37], [-0.05, 1.51, 33.2], [-2.21, 0.26, 33.2], [-2.21, 2.76, 33.2], [-2.95, -1.02, 31.07], [-2.9, 1.51, 31.11], [-0.79, 2.73, 31.11], [-0.79, 0.29, 31.11], [-0.03, 4.04, 28.92], [-0.11, 1.51, 28.9], [-2.18, 0.31, 28.9], [-2.18, 2.71, 28.9], [-2.95, -1.02, 26.73], [-2.87, 1.51, 26.73], [-0.8, 2.71, 26.72], [-0.8, 0.31, 26.72], [-0.03, 4.04, 24.54], [-0.1, 1.51, 24.52], [-2.18, 0.31, 24.55], [-2.17, 2.71, 24.55], [-2.94, -1.04, 22.41], [-2.86, 1.49, 22.47], [-0.76, 2.76, 22.31], [-0.75, 0.27, 22.31]], "largest_force_eV_per_A": 0.012}, "run_times": ["structure search with the learned potential PET-MAD and D3 (51 atoms): 86 s on 16 vCPUs (AMD EPYC).", "r²SCAN+rVV10 relaxation of a slab in our DFT code, 3 runs (24 to 51 atoms): 28 to 128 s each on 16 vCPUs (AMD EPYC, Intel Xeon).", "r²SCAN+rVV10 single point of a slab in our DFT code, 3 runs (24 to 51 atoms): 29 to 179 s each on 16 vCPUs (AMD EPYC, Intel Xeon)."]}